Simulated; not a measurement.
{"formula": "LaRhPt", "space_group": "Imma", "property": "orbital make-up of the electronic states", "method": {"name": "r²SCAN, with Löwdin's projections of the states", "program": "our DFT code", "known_error": "In our tests on 61 crystals, our DFT code and VASP agreed within 0.05 eV on a centre and 1 point on a share nine times in ten, but another choice of orbitals often changes a share by 10 to 60% of itself, and typically moves a centre by 0.1 eV, or by 0.3 for an early metal's d and 0.7 for a metal's p."}, "notes": ["Our DFT code projects the states on free atoms' orbitals, made orthogonal by Löwdin's method, and our own script averages over energy, so counts and shares are approximate.", "A shell's centre is the mean energy of the middle 80% of its filled states, over all its element's atoms, and its marks are the means around their 10% and 90% points. Its count includes its share of the bonds, so a formally empty shell has one too.", "Energies are from the Fermi level, and states are counted down to −12 eV, or −17 for La 5d. A shell may have gaps between its marks, so its centre is a mean and needn't be a level. Weight in a distant band can pull a mark far out, and the centre too.", "Densities of states are of both spins, and are converged to about 5%, except beside narrow peaks and in dips. Those at the Fermi level are averaged over about 0.1 eV, so beside a steep edge they take in its tail.", "The rest of the states lies in shells that aren't named, such as most elements' outer s, or in no orbital, as between the atoms. Most metals' empty p shells aren't projected on, so their neighbours' counts and shares take in part of that weight.", "The d shell of La is wide enough to take in part of the neighbours' states, so its weight in the filled states and at the Fermi level can be too high.", "The f shell of La is empty in the free atom, so its count is mixed in from other states, and its weight in the filled states and at the Fermi level depends much on the projection.", "These states are calculated without spin–orbit coupling, which would split Pt 5d."], "values": {"filled_shells": {"La 5d": {"electrons_per_atom": 2.2, "centre_eV": -3.07, "lower_mark_eV": -5.5, "upper_mark_eV": -0.7}, "La 4f": {"electrons_per_atom": 0.2, "centre_eV": -2.24, "lower_mark_eV": -4.5, "upper_mark_eV": -0.5}, "Rh 4d": {"electrons_per_atom": 8.3, "centre_eV": -2.38, "lower_mark_eV": -4.6, "upper_mark_eV": -0.9}, "Pt 5d": {"electrons_per_atom": 8.9, "centre_eV": -3.67, "lower_mark_eV": -5.2, "upper_mark_eV": -1.5}}, "states_at_the_fermi_level_per_eV_per_atom": 0.65, "mean_states_per_eV_per_atom_in_ranges_from_the_fermi_level": {"−1.5 to 0 eV": 0.83, "−0.3 to 0 eV": 0.58, "0 to 0.3 eV": 0.69, "0 to 1.5 eV": 0.77}, "shares_at_the_fermi_level_percent": {"La 5d": 31, "Rh 4d": 31, "Pt 5d": 17, "La 4f": 4, "the rest": 18}, "states_at_the_fermi_level_per_eV_per_atom_of_its_element": {"La 5d": 0.6, "La 4f": 0.087, "Rh 4d": 0.6, "Pt 5d": 0.33}}, "structure": {"cell": {"a": 5.432, "b": 5.499, "c": 7.738}, "sites": [["La", "4e", 0, 0.25, 0.6259], ["Rh", "4a", 0, 0, 0], ["Pt", "4c", 0.25, 0.25, 0.25]], "relaxed_in": "r²SCAN", "starting_structure": "a calculated one from the Open Quantum Materials Database"}, "ground_state": {"method": "r²SCAN", "program": "our DFT code", "energy_above_hull_meV_per_atom": 0, "magnetic_order": "none"}, "notes_on_the_results": {"notes": ["Within 1.5 eV of the Fermi level the density of states, per eV and atom and averaged over about 0.1 eV, is highest (1.90) at the lower end of that range. Within 1.5 eV of the Fermi level it is lowest (0.32) at +0.65 eV."]}, "run_times": {"this_property": ["Our DFT code, r²SCAN single point with density of states (6 atoms, 9×9×9 k-mesh, 17×17×17 k-mesh for the density of states): 28 s on 16 vCPUs (AMD EPYC)."]}}